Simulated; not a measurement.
{"formula": "MgPd9Bi2", "space_group": "P4/mmm", "property": "plasma frequency and Fermi velocity", "method": {"name": "r²SCAN", "program": "The DFT code and BoltzTraP2 26.3.1", "known_error": "In our tests on 28 metals, its plasma frequencies missed the measured ones by 13% in the median and were mostly too high, most of all in the magnets Fe and FeSn, at 1.7 and 2.6 times the measured."}, "notes": ["BoltzTraP2 interpolated the bands from 676 irreducible k-points. The sums over the Fermi surface are at 300 K, without spin–orbit coupling. The plasma frequency is Drude's, unscreened. All electrons are taken to have one mean free path λ, which isn't calculated. Correlations that make electrons heavier are left out."], "structure": {"cell": {"a": 4.046, "c": 12.112}, "sites": [["Mg", "1a", 0, 0, 0], ["Pd", "1c", 0.5, 0.5, 0], ["Pd", "2e", 0, 0.5, 0.5], ["Pd", "2h", 0.5, 0.5, 0.3343], ["Pd", "4i", 0, 0.5, 0.1584], ["Bi", "2g", 0, 0, 0.322]], "relaxed_in": "r²SCAN", "starting_structure": "a calculated one from the Alexandria database"}, "values": {"plasma_frequency_eV": 2.24, "rms_fermi_velocity_1e5_m_per_s": 4.03, "resistivity_times_mean_free_path_1e-16_ohm_m2": 44.6, "lowest_plasma_frequency_eV": 2.19, "highest_plasma_frequency_eV": 2.33, "resistivity_times_mean_free_path_along_best_axis_1e-16_ohm_m2": 41.9, "resistivity_times_mean_free_path_along_worst_axis_1e-16_ohm_m2": 46.2}, "ground_state": {"method": "r²SCAN", "program": "dft", "energy_above_hull_meV_per_atom": 0, "magnetic_order": "none"}, "notes_on_the_results": {"notes": ["The plasma frequency is 2.19 eV in the ab plane and 2.33 along c, with a root mean square of 2.24. On their own k-mesh, these sums have 0.20 states per eV and atom at the Fermi level.", "The resistivity times λ is 46.2 × 10⁻¹⁶ Ω m² in the ab plane and 41.9 along c, with a harmonic mean of 44.6."]}, "run_times": {"this_property": ["r²SCAN single point with band energies (12 atoms, 256 k-points, bands at 50 k-points): 20 s on 4 vCPUs (AMD EPYC).", "r²SCAN single point with band energies, 6 runs (12 atoms, 256 k-points): from 13 s (bands at 115 k-points) to 30 s (bands at 320 k-points) on 16 vCPUs (AMD EPYC), summing to 2.2 min.", "BoltzTraP2, band interpolation and Boltzmann transport, 4 runs (12 atoms): from 5 s (11 bands, 50 irreducible k-points) to 6 s (11 bands, 676 irreducible k-points) on 4 vCPUs (AMD EPYC), summing to 21 s.", "Together these used 37 vCPU-minutes."]}}